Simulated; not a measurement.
{"fragment": "CH3CH(CH3)OH", "formula": "C3H8O", "face": "γ-TiAl(110)", "about": "Part of a network of reactions for the thermal atomic layer deposition of TiAl on itself. The slab was cut from the crystal at rev-vdW-DF2's lattice (a = 2.808, c = 4.064 Å), and is 8.4 Å thick, with its lowest 57% of atoms held and Al outermost. Its indices are those of the usual four-atom cell, whose a is √2 times that one. In rev-vdW-DF2 it had the lowest surface energy, by only 1 to 3%, of 8 endings of 5 low-index faces that aren't polar, each in its smallest cell, at chemical potentials midway between those of the film's equilibria with its two neighbouring solids. In rev-vdW-DF2's tests of this slab with Cl, CO and an adatom, a finer k-mesh than the energies' moved an energy of adsorption by up to 0.02 eV (1.3%), a wider cell (where the site was the same) by 0.02 eV (1.4%), and more held layers by 0.09 eV (6.0%), where the percentages are of those energies' mean size. The film is taken to be this form of the crystal, though it may grow in another, or be amorphous. The clean slab has no moment in rev-vdW-DF2, but r²SCAN+rVV10 has a magnetic state that is 5 meV an atom lower, which isn't used.", "method": "Plane-wave PAW DFT. rev-vdW-DF2 made the structures and vibrations, from starts that learned potentials proposed, and r²SCAN+rVV10, optB88-vdW and RPBE are single points on those structures. optB88-vdW is close kin to rev-vdW-DF2, so their agreement shows little, and RPBE has no dispersion, so it binds large fragments too weakly. A star marks what is adsorbed. Each fragment is alone in its cell on a clean face, where a film that grows is crowded and rough. Energies are electronic, with no zero-point energy unless they say so. The slab is Al48Ti36, with its lowest 48 atoms held, in a cell of 1.37 nm² by 27.5 Å, with a dipole correction. Its k-mesh is 2×2 shifted for structures and 3×3 for energies, which are extrapolated from a Gaussian smearing of 0.2 eV. Each energy had a search for lower electronic states. rev-vdW-DF2's also tested for a magnet, and the other methods have spin only where it found one. Free molecules and solids were relaxed in rev-vdW-DF2 too, in cells and meshes of their own, and each method has one cutoff for them and the slab. Atoms count as bonded within 1.22 times the sum of their covalent radii plus 0.1 Å, and hollows of different stacking aren't told apart. Wavenumbers are with the slab held still, so by the reduced mass the stretch of a bond to one of its atoms is too low, by up to about half where that atom is much the lighter.", "search": "The learned potential PET-MAD relaxed 112 starts, which were made by docking it at random sites. It then tried 64 changes to the lowest. Another learned potential relaxed 144 more starts. DFT relaxed 5 of the proposed structures.", "known_errors": ["Against 9 binding energies of H, O and small molecules on Ru, Rh and Ir, derived from measurements, the mean absolute error was 0.33 eV (29% of the mean size) in rev-vdW-DF2, 0.49 (43%) in r²SCAN+rVV10, 0.33 (29%) in optB88-vdW and 0.29 (25%) in RPBE. In rev-vdW-DF2, all of them were too strong. RPBE's error is mostly that of NH₃ and two alkanes, which it binds too weakly or not at all. In rev-vdW-DF2, 7 differences between them of over 0.2 eV (0.61 on average) were 25% off, and 100% had the right sign. So rev-vdW-DF2 missed our pass mark (0.2 eV and 25%, with differences under 50% off and 85% right in sign). Trends between faces are barely tested. No measured case had a halogen, a precursor or a large ligand, or was on Mo or a compound.", "A random 75 early fragments were searched again, about three times as hard and from another seed. In rev-vdW-DF2 that found a state over 0.1 eV lower (3% of a mean formation energy) in 6 of them, by at most 0.8 eV. The larger ones among them had had about 50 to 65 starts on PET-MAD, where later ones have 112."], "adsorption_energy_eV": {"reaction": "CH3CH(CH3)OH(g) → CH3CH(CH3)OH*", "rev-vdW-DF2": -0.85, "r²SCAN+rVV10": -0.94, "optB88-vdW": -0.91, "RPBE": -0.28, "range": "0.66 eV, 89% of their mean size (0.09 eV without RPBE)", "signs": "agree"}, "formation_energy_eV": {"reaction": "3 CH4(g) + H2O(g) → CH3CH(CH3)OH* + 3 H2(g)", "rev-vdW-DF2": 1.28, "r²SCAN+rVV10": 1.44, "optB88-vdW": 1.21, "RPBE": 2.31, "range": "1.10 eV, 71% of their mean size (0.23 eV without RPBE)", "signs": "agree"}, "desorption": {"about": "Whole, by detailed balance with an ideal gas, assuming that every collision sticks with no barrier, on 15 sites a nm². It may react sooner. The adsorbate's atoms vibrate harmonically on a rigid slab, with imaginary modes and those under 50 cm⁻¹ raised to that, which understates the entropy of what is loosely bound.", "°C": [200, 300, 400], "rev-vdW-DF2_zero_point_change_on_adsorbing_eV": 0.03, "free_energy_of_adsorption_at_10_Pa_eV": {"rev-vdW-DF2": [0.39, 0.63, 0.88], "r²SCAN+rVV10": [0.31, 0.55, 0.8], "optB88-vdW": [0.33, 0.58, 0.82]}, "log10_rate_constant_per_s": {"rev-vdW-DF2": [8.2, 9.6, 10.5], "r²SCAN+rVV10": [7.3, 8.8, 9.9], "optB88-vdW": [7.6, 9.1, 10.1], "range": [0.9, 0.8, 0.6]}, "unbound_at_this_structure_or_too_weakly_bound_for_a_rate_in": ["RPBE"]}, "in_rev-vdW-DF2": {"bonded": "O to 1 Al", "bonds_to_the_slab_Å": {"O11–Al(s)": [2.03]}, "own_bonds_Å": {"C1–C5": 1.51, "C5–C7": 1.51, "C5–O11": 1.48}, "bader_charge_e": -0.15, "bader_charges_e": {"C1": 0.03, "C5": 0.41, "C7": 0.02, "O11": -1.21}, "work_function_eV": {"clean": 4.29, "with_it": 3.62}, "largest_move_of_a_slab_atom_Å": 0.11, "wavenumbers_cm-1": "32 41 48 91 123 176 227 267 366 418 487 569 769 894 913 929 1079 1086 1158 1229 1310 1346 1364 1375 1431 1432 1445 1454 2872 2939 2944 3008 3010 3019 3025 3336", "poses_and_their_eV_above_it_on_the_structures_mesh": [["O to 1 Al", 0.0], ["O to 1 Al", 0.02], ["O to 1 Al", 0.07]], "structure_Å": "C1 0.00 0.00 4.18; H2 1.04 0.02 3.81; H3 -0.10 0.78 4.95; H4 -0.19 -0.98 4.64; C5 -0.98 0.27 3.06; H6 -0.75 1.24 2.57; C7 -2.44 0.22 3.47; H8 -3.10 0.39 2.61; H9 -2.63 1.01 4.21; H10 -2.68 -0.76 3.92; O11 -0.81 -0.78 2.02; H12 0.16 -0.89 1.82; Al(s) -1.47 -0.67 0.11"}, "run_times": ["a search for a fragment's poses with the learned potential PET-MAD (96 atoms): 1,012 s on 16 vCPUs (Intel Xeon).", "relaxations with a learned potential, and not DFT (96 atoms): 33 s on one shared H100.", "rev-vdW-DF2 relaxation of a slab, 6 runs (84 to 96 atoms): 24 to 488 s each on 16 vCPUs (AMD EPYC, Intel Xeon).", "rev-vdW-DF2 single point on a slab, with a search for lower electronic states, 3 runs (84 to 96 atoms): 22 to 497 s each on 16 vCPUs (AMD EPYC).", "r²SCAN+rVV10 single point on a slab, with a search for lower electronic states, 2 runs (84 to 96 atoms): 122 to 374 s each on 16 vCPUs (AMD EPYC, Intel Xeon).", "optB88-vdW single point on a slab, with a search for lower electronic states, 2 runs (84 to 96 atoms): 37 to 62 s each on 16 vCPUs (AMD EPYC).", "RPBE single point on a slab, with a search for lower electronic states, 2 runs (84 to 96 atoms): 27 to 44 s each on 16 vCPUs (AMD EPYC).", "rev-vdW-DF2 force constants of an adsorbate by finite differences in the DFT code, 2 runs (96 atoms): 710 to 902 s each on 16 vCPUs (AMD EPYC, Intel Xeon)."]}